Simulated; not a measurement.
{"material": "amorphous SiO₂/largely crystalline HfO₂ with an oxide layer of Sr, at 10.9×10¹⁴ cations/cm²", "family": "thinner and thicker dipole layers between amorphous silica and largely crystalline hafnia", "design": {"dopant": "Sr", "codopant": null, "share": 50, "cations": 12}, "added_cations_1e14_per_cm2": {"Sr": 10.88}, "method": "Learned potentials made this structure. NEP89 quenched the two films, and PET-MAD relaxed them, and then, with every mass set to 25 u, melted the middle of the stack at 5000 K, held it at 3200 K for 4.5 ps, cooled it to 1400 K in 9 ps and then to 100 K, and relaxed it. r²SCAN at 500 eV (PAW, Γ point, dipole correction) then relaxed it for up to 12 steps, towards 0.12 eV/Å. Atoms tagged 0 stayed where the potentials put them, and those tagged 2 moved as one body. The undoped stacks' and crystalline oxides' values were calculated beforehand in the DFT code, with the same PAW files. A threshold shift is the vacuum step of a blank, which is the same stack with a layer of HfO₂, less this stack's. The blank's layer has as many cations as this one. What HSE06 adds to the blank is taken from a blank with eight. No cell was tested for whether bonds still join the silica to the hafnia.", "check_against_measurements": "At this dose the method failed its check. With La, Al and Y, mean shifts from the blank were 0.37 V off, where predicting no shift gives 0.29, though the three came out in the measured order. From the stack with no layer, which wasn't the check's zero, they were 0.20 V off. The measured values were interpolated or scaled from other doses, and the other elements and quantities are unchecked at this one. Measured with Sr alone, in other stacks: the most negative of five caps of unknown dose (Kirsch et al., Applied Physics Letters, 2008), whose shifts were 0.25 to 0.6 V in size (Sivasubramani et al., VLSI Symposium 2007).", "limits": "There is no silicon channel, gate metal or fixed charge, and the layer was put at the interface by hand. The potentials have no explicit long-range electrostatics. PET-MAD's energies favour large dipoles more than r²SCAN's do, so it probably exaggerates differences between layers. The slab's free faces can set its gap. The melt's height is fixed by an assumed volume for each oxide, which the added thickness mostly repeats.", "note": "This is one small glass. Its step scatters from glass to glass by 0.6 to 1.2 V, depending on the layer, so only the mean of many is a prediction. A state's shares are as the DFT code divides it among the atoms, and another division would give other shares.", "zero_of_the_shifts": "The blank only adds HfO₂ to HfO₂, which should shift nothing, yet its vacuum step lies 0.41 ± 0.05 V from that of the stack with no layer, for an unknown cause. So the zero of these shifts is unsure by about that much, and those from the blank were mostly more negative than the measured ones.", "threshold_shift_of_all_cells_V": {"mean": -1.608, "standard_error": 0.092, "cells": 128, "mean_from_the_stack_with_no_layer": -1.198}, "r2SCAN": {"vacuum_step_hafnia_less_silica_eV": -1.689, "slab_gap_eV": 3.637, "highest_filled_state_shares": {"O": 0.95, "Si": 0.04, "Hf": 0.0, "Sr": 0.01}, "lowest_empty_state_shares": {"O": 0.46, "Si": 0.01, "Hf": 0.42, "Sr": 0.11}, "threshold_shift_V": 0.164, "largest_force_left_eV_per_angstrom": 0.088, "dopants": {"Sr": {"effective_coordination_number": 5.65, "oxygen_bond_angstrom": 2.547, "share_of_its_oxygens_on_Si": 0.52, "share_of_its_oxygens_on_Hf": 0.55}}, "Si_O_Si_bridges": 40, "oxygens_on_one_Si": 16, "O_O_bonds": 0}, "structure_from_the_learned_potentials": {"cell_angstrom": [10.5, 10.5, 31.0], "elements": "O O Si Si O O O O O Si O O O Si Si Si O O Si O Si O O Si O Si O Si O O O O O O O Si Si O Si O Si Si Si O O O Si Si O Si O O O O Si O O Si O O O O O O Si O O O O O Si O Hf O O O O Hf Hf Hf O O O O O Hf O Hf O Hf O O O O Hf Hf O O Hf O O O Hf Hf Hf O O O O Hf O O Hf O O Hf Hf O O O O O O O O Hf O Hf O O O O Hf O O O Hf Hf O Hf O O Hf O Sr O O O O Sr Sr Sr O O O Sr O Sr Sr Sr Sr O Sr O O O Sr Sr", "tags": "010111000101001111101011001110110110000000100001010000011011101101010011221212221111212121112222121211121222112221121122122111121112122122211212111111111111111111111111", "positions_angstrom": [[4.548, 9.423, 6.54], [9.827, 3.462, 9.608], [1.286, 8.733, 9.149], [0.309, 2.242, 10.071], [6.411, 0.237, 15.216], [3.777, 0.048, 10.522], [8.358, 1.677, 8.71], [8.595, 7.397, 8.003], [8.01, 4.345, 7.815], [5.144, 6.723, 10.347], [7.079, 8.586, 6.05], [10.102, 1.027, 10.873], [4.397, 6.359, 8.927], [4.321, 5.8, 7.43], [4.274, 9.332, 11.561], [5.558, 9.706, 14.301], [9.126, 6.165, 10.332], [6.421, 5.793, 14.296], [7.324, 7.017, 13.752], [0.946, 1.65, 8.692], [9.36, 7.495, 9.452], [2.76, 8.645, 8.461], [5.945, 1.374, 9.945], [2.567, 2.808, 12.046], [8.089, 6.135, 5.824], [7.242, 4.876, 6.471], [6.628, 6.21, 9.988], [4.314, 1.481, 9.988], [5.157, 10.121, 12.745], [6.336, 0.711, 5.568], [5.148, 8.341, 10.601], [4.463, 5.972, 11.597], [6.229, 2.314, 7.607], [3.138, 8.468, 12.314], [1.43, 3.086, 10.882], [0.662, 1.818, 7.081], [0.393, 9.435, 6.474], [3.767, 2.085, 8.542], [6.037, 2.273, 6.01], [2.039, 2.406, 6.505], [8.977, 3.139, 8.279], [6.831, 1.205, 8.608], [10.172, 9.902, 11.182], [0.237, 0.528, 6.175], [6.647, 10.227, 7.987], [4.456, 2.57, 5.869], [3.451, 2.866, 7.124], [7.738, 5.772, 11.098], [1.895, 8.942, 6.032], [3.372, 3.524, 16.478], [9.952, 2.892, 6.996], [6.951, 3.549, 5.498], [3.434, 4.455, 7.407], [9.718, 8.455, 5.881], [8.378, 7.651, 6.416], [3.973, 2.549, 11.183], [4.269, 3.612, 17.872], [3.227, 8.516, 6.887], [9.166, 8.921, 10.262], [7.528, 4.344, 11.707], [10.082, 9.682, 12.746], [3.613, 6.975, 6.56], [2.779, 4.189, 12.851], [0.667, 6.064, 13.528], [6.135, 9.835, 6.49], [6.58, 8.412, 14.131], [0.512, 7.299, 9.326], [7.627, 6.989, 12.198], [0.296, 9.447, 8.087], [5.799, 5.492, 6.864], [10.414, 6.726, 14.776], [1.174, 9.475, 10.569], [1.467, 0.162, 23.972], [5.302, 8.917, 23.493], [0.492, 1.002, 15.425], [0.098, 0.166, 25.445], [1.218, 7.161, 21.902], [9.304, 1.912, 25.072], [1.466, 7.163, 23.971], [9.304, 8.911, 25.075], [5.563, 6.82, 16.993], [9.778, 10.325, 17.617], [2.52, 0.054, 17.932], [0.892, 1.503, 19.539], [5.347, 7.166, 25.451], [7.656, 7.034, 19.865], [8.159, 0.162, 25.5], [5.153, 5.589, 21.388], [2.579, 1.912, 23.688], [10.344, 5.585, 21.299], [0.529, 8.155, 15.287], [2.957, 7.102, 18.17], [0.099, 7.165, 25.446], [8.158, 3.663, 25.499], [4.051, 8.911, 25.076], [6.715, 7.163, 23.977], [6.071, 3.675, 21.631], [0.051, 5.418, 23.488], [2.581, 0.186, 20.094], [7.827, 1.913, 23.689], [6.153, 5.548, 19.527], [9.316, 0.023, 21.29], [7.362, 3.608, 19.666], [1.466, 3.663, 23.971], [5.237, 8.953, 21.34], [8.158, 7.162, 25.502], [5.347, 0.164, 25.45], [7.828, 5.414, 23.688], [3.304, 5.142, 16.171], [5.198, 1.698, 21.309], [7.829, 8.912, 23.689], [5.347, 3.664, 25.451], [4.051, 5.412, 25.077], [0.935, 5.898, 19.698], [3.511, 2.003, 20.259], [4.052, 1.911, 25.078], [0.855, 0.965, 17.344], [6.508, 7.085, 21.816], [0.052, 8.917, 23.488], [5.301, 5.417, 23.494], [3.983, 7.264, 21.683], [0.098, 3.664, 25.444], [2.906, 3.663, 25.499], [3.998, 0.053, 21.652], [3.792, 8.974, 19.821], [10.382, 1.786, 21.289], [3.642, 5.384, 20.055], [6.716, 0.162, 23.978], [6.487, 0.14, 21.825], [0.749, 3.706, 21.649], [1.212, 8.876, 19.867], [2.907, 0.162, 25.5], [2.562, 7.248, 20.203], [0.051, 1.917, 23.486], [2.58, 8.913, 23.685], [1.322, 0.213, 21.831], [9.303, 5.412, 25.073], [6.715, 3.663, 23.977], [5.3, 1.918, 23.493], [4.372, 5.702, 17.962], [8.85, 2.436, 20.25], [2.906, 7.162, 25.498], [0.001, 8.98, 21.447], [2.579, 5.413, 23.687], [7.806, 5.704, 16.531], [6.495, 8.723, 19.71], [6.226, 1.845, 19.542], [8.55, 7.255, 18.199], [1.878, 2.956, 16.913], [9.093, 9.838, 15.005], [4.479, 8.975, 17.475], [0.991, 3.485, 14.56], [8.577, 5.12, 20.466], [8.755, 7.143, 14.561], [10.293, 5.66, 15.998], [5.937, 2.032, 16.852], [2.051, 1.68, 13.013], [8.025, 0.145, 19.371], [2.06, 3.679, 19.358], [1.877, 9.993, 13.878], [0.38, 7.602, 17.702], [7.52, 3.614, 17.736], [1.888, 6.107, 11.492], [4.176, 2.714, 15.378], [9.237, 7.496, 21.072], [4.211, 9.159, 15.04], [4.054, 6.754, 14.329], [5.485, 3.943, 12.742]]}, "structure_after_r2SCAN": {"cell_angstrom": [10.5, 10.5, 31.0], "elements": "O O Si Si O O O O O Si O O O Si Si Si O O Si O Si O O Si O Si O Si O O O O O O O Si Si O Si O Si Si Si O O O Si Si O Si O O O O Si O O Si O O O O O O Si O O O O O Si O Hf O O O O Hf Hf Hf O O O O O Hf O Hf O Hf O O O O Hf Hf O O Hf O O O Hf Hf Hf O O O O Hf O O Hf O O Hf Hf O O O O O O O O Hf O Hf O O O O Hf O O O Hf Hf O Hf O O Hf O Sr O O O O Sr Sr Sr O O O Sr O Sr Sr Sr Sr O Sr O O O Sr Sr", "tags": "010111000101001111101011001110110110000000100001010000011011101101010011221212221111212121112222121211121222112221121122122111121112122122211212111111111111111111111111", "positions_angstrom": [[4.548, 9.423, 6.54], [9.836, 3.462, 9.604], [1.286, 8.733, 9.149], [0.285, 2.214, 10.065], [6.379, -0.012, 15.162], [3.839, -0.04, 10.39], [8.358, 1.677, 8.71], [8.595, 7.397, 8.003], [8.01, 4.345, 7.815], [5.177, 6.614, 10.341], [7.079, 8.586, 6.05], [10.03, 1.007, 10.828], [4.397, 6.359, 8.927], [4.321, 5.8, 7.43], [4.325, 9.257, 11.44], [5.484, 9.562, 14.169], [9.131, 6.094, 10.261], [6.438, 5.612, 14.17], [7.263, 6.882, 13.63], [0.946, 1.65, 8.692], [9.356, 7.463, 9.444], [2.76, 8.645, 8.461], [5.957, 1.391, 9.951], [2.56, 2.725, 12.06], [8.089, 6.135, 5.824], [7.242, 4.876, 6.471], [6.598, 5.944, 9.966], [4.322, 1.441, 9.956], [5.169, 10.078, 12.633], [6.336, 0.711, 5.568], [5.274, 8.233, 10.587], [4.454, 5.868, 11.571], [6.229, 2.314, 7.607], [3.161, 8.403, 12.141], [1.404, 3.037, 10.908], [0.662, 1.818, 7.081], [0.393, 9.435, 6.474], [3.767, 2.085, 8.542], [6.037, 2.273, 6.01], [2.039, 2.406, 6.505], [8.977, 3.139, 8.279], [6.831, 1.205, 8.608], [10.123, 9.887, 11.138], [0.237, 0.528, 6.175], [6.647, 10.227, 7.987], [4.456, 2.57, 5.869], [3.451, 2.866, 7.124], [7.776, 5.622, 11.044], [1.895, 8.942, 6.032], [3.508, 3.454, 16.116], [9.952, 2.892, 6.996], [6.951, 3.549, 5.498], [3.434, 4.455, 7.407], [9.718, 8.455, 5.881], [8.378, 7.651, 6.416], [3.944, 2.462, 11.176], [4.357, 3.515, 17.557], [3.227, 8.516, 6.887], [9.133, 8.882, 10.241], [7.671, 4.212, 11.72], [10.014, 9.661, 12.692], [3.613, 6.975, 6.56], [2.747, 4.114, 12.848], [0.496, 5.997, 13.203], [6.135, 9.835, 6.49], [6.383, 8.198, 13.958], [0.512, 7.299, 9.326], [7.595, 6.876, 12.083], [0.296, 9.447, 8.087], [5.799, 5.492, 6.864], [10.346, 6.627, 14.518], [1.142, 9.502, 10.553], [1.487, 0.039, 23.7], [5.321, 8.793, 23.221], [0.347, 0.959, 15.27], [0.118, 0.043, 25.173], [1.269, 7.033, 21.629], [9.324, 1.789, 24.8], [1.486, 7.039, 23.699], [9.324, 8.787, 24.803], [5.667, 6.735, 16.84], [9.883, 10.096, 17.451], [2.572, -0.073, 17.676], [0.925, 1.416, 19.25], [5.367, 7.042, 25.179], [7.709, 6.903, 19.597], [8.178, 0.039, 25.228], [5.204, 5.464, 21.117], [2.598, 1.789, 23.416], [10.408, 5.456, 21.015], [0.517, 8.016, 15.055], [3.005, 7.005, 17.904], [0.119, 7.042, 25.173], [8.178, 3.54, 25.227], [4.071, 8.788, 24.804], [6.735, 7.039, 23.705], [6.121, 3.549, 21.388], [0.071, 5.295, 23.216], [2.632, 0.057, 19.834], [7.846, 1.789, 23.416], [6.22, 5.398, 19.276], [9.378, -0.101, 21.017], [7.414, 3.483, 19.432], [1.486, 3.539, 23.699], [5.286, 8.83, 21.071], [8.178, 7.038, 25.23], [5.367, 0.041, 25.177], [7.847, 5.29, 23.416], [3.363, 5.081, 15.906], [5.232, 1.58, 21.047], [7.849, 8.788, 23.417], [5.367, 3.541, 25.179], [4.07, 5.288, 24.805], [0.994, 5.764, 19.419], [3.548, 1.888, 19.993], [4.071, 1.788, 24.806], [0.888, 0.821, 17.136], [6.555, 6.957, 21.549], [0.072, 8.793, 23.216], [5.32, 5.294, 23.222], [4.034, 7.136, 21.413], [0.118, 3.54, 25.171], [2.926, 3.54, 25.227], [4.038, -0.069, 21.384], [3.846, 8.855, 19.564], [10.437, 1.671, 21.024], [3.697, 5.261, 19.775], [6.736, 0.038, 23.705], [6.524, 0.022, 21.556], [0.819, 3.583, 21.384], [1.273, 8.754, 19.608], [2.926, 0.039, 25.228], [2.616, 7.126, 19.935], [0.071, 1.794, 23.214], [2.6, 8.789, 23.413], [1.37, 0.094, 21.556], [9.323, 5.289, 24.801], [6.735, 3.54, 23.705], [5.32, 1.794, 23.221], [4.414, 5.608, 17.687], [8.881, 2.314, 20.049], [2.925, 7.039, 25.226], [0.042, 8.852, 21.173], [2.598, 5.289, 23.414], [7.84, 5.532, 16.329], [6.555, 8.601, 19.456], [6.26, 1.727, 19.288], [8.614, 7.119, 17.946], [2.047, 2.801, 16.529], [9.059, 9.737, 14.912], [4.569, 8.879, 17.233], [0.783, 3.413, 14.429], [8.647, 4.994, 20.187], [8.687, 7.097, 14.437], [10.28, 5.498, 15.696], [6.006, 1.9, 16.659], [2.053, 1.573, 12.99], [8.058, 0.017, 19.127], [2.142, 3.555, 19.019], [1.836, 9.846, 13.707], [0.434, 7.515, 17.451], [7.632, 3.435, 17.515], [1.772, 5.811, 11.24], [4.467, 2.76, 15.042], [9.288, 7.369, 20.8], [4.101, 9.066, 14.859], [3.99, 6.642, 13.986], [5.536, 3.769, 12.709]]}, "run_times": ["melt and quench of 2 cells with the learned potential PET-MAD, 64 runs (168 atoms): 3,206 to 5,577 s each on 4 vCPUs (AMD EPYC, Intel Xeon).", "r²SCAN relaxation, 128 runs (168 atoms): 98 to 1,326 s each on 16 vCPUs (AMD EPYC, Intel Xeon).", "HSE06 single point, 4 runs (168 atoms): 426 to 1,154 s each on 16 vCPUs (AMD EPYC, Intel Xeon)."]}